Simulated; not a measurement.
{"property": "binding energies and charge levels of a defect pair", "host": "bixbyite Sc₂O₃", "formula": "Sc2O3", "space_group": "Ia-3", "defect": "F on a site of O next to Zr on a site of Sc", "symbol": "F_O–Zr_Sc", "method": "The defects' values and the gaps are calculated by DFT, and not measured. The main ones are the hybrid HSE06's, with PBE0's and r²SCAN's beside them where those were obtained. The program is the DFT code, a plane-wave PAW code, at 420 eV, with one mean-value k-point in each supercell. In every functional the cell is held at r²SCAN's lattice, and the host's sites and the distances between them are r²SCAN's. At each charge r²SCAN relaxed many starts in the small cell (sites, bonds made or broken, spins and random moves), and the best of those in the main cell. HSE06 then relaxed the best few at the charges that might be stable, with further starts where a carrier might settle on one atom. PBE0, whose gap is wider, relaxed HSE06's lowest states again. Charged cells have Kumagai and Oba's correction (Phys. Rev. B 89, 195205), by our own code, with the static permittivity. Band edges are the perfect crystal's in the same functional, a hybrid's from a coarse mesh plus r²SCAN's change to a fine one, and they aren't shifted to the measured gap. As a check of the size, r²SCAN's lowest structures were relaxed again in the large cell. There is no spin–orbit coupling, dispersion term or vibrational energy. Each run's spin is collinear and fixed. Open shells with no net spin were tried only on dangling bonds in a covalent crystal, or where some moments had turned over by themselves. Holes on separate anions were mostly tried only with parallel spins, so their net spin is undecided.", "known_error": "Against 60 measured levels of pairs, most of them in Si and none a deep one in an oxide, this method's HSE06 missed by 0.09 eV on average and by at most 0.42, so close levels or spins may be in the wrong order, and 14 of the 60 came out metastable or at or beyond a band's edge. Against 18 measured binding energies HSE06 missed by 0.21 eV on average and by at most 0.74, nearly always binding too strongly. Other functionals' values weren't checked against measurements. Levels in wide-gap oxides and nitrides are probably less sure, since they move with the share of exact exchange. The large cell moved about 95% of r²SCAN's levels and bindings by 0.09 eV or less, though it tends to move a layered host's further. Searching 61 defects again, with three times the random moves, found a lower state in HSE06 for 5 of them, by 0.2 to 0.5 eV, and at 7 of 183 stable charges.", "definitions": "The two parts are nearest neighbours of their kinds of site, and an interstitial lies beside its partner or on an atom beside it. A binding energy is the separate parts' energy less the pair's, so it's positive where they attract. At a fixed charge the parts share it in the cheapest way that their counted states allow, which may leave a hole (h⁺) or an electron (e⁻) to the crystal. At a given Fermi level each has its own stable charge, and electrons come and go at that level. A neutral defect is the lowest of its neutral state and its charged ones with their carriers given to the crystal, at the band's edge or self-trapped. Each charge has the lowest sites, shape and spin that were found for it, so a level may join states on unlike sites. Levels are thermodynamic. Stable charges, structures and unlabelled values are HSE06's. A level at or just beyond an edge is of a localised state, and may lie inside the real gap, above all where HSE06's is too narrow. Another functional's values are for the same charges, from its own valence band, and may lie outside its own gap. They're left out where no such state was obtained in it, or its lowest isn't counted. A state isn't counted if a carrier has over 30% of its weight spread on the far half of the atoms, so shallow, hydrogen-like levels are missing, and such a donor or acceptor shows as charged across the gap. Nor is one in which the host breaks down at an extreme charge, by joining its anions with more holes than the parts bring or by further atoms leaving their sites, though most that have a milder charge's shape do count, as do most pairs with v_O at +2. Such states weren't searched in full. A state's energy is its cell's less the perfect cell's, with its electrons exchanged at the valence band's top and no reservoir for its atoms. Its nearest atoms are in Å from its middle. An atom's moment is the spin in its share of the cell, which can be a neighbour's dangling bond's. A small v is a vacancy.", "band_gap_eV": {"HSE06": 5.7, "PBE0": 6.45, "r2SCAN": 4.44}, "binding_energies": {"at_fixed_charge": [{"reaction": "F_O(+1) + Zr_Sc(+1) → F_O–Zr_Sc(+2)", "binding_eV": {"HSE06": -0.5, "PBE0": -0.5, "r2SCAN": -0.48, "r2SCAN_in_the_large_cell": -0.47}}, {"reaction": "F_O(+1) + Zr_Sc(0) → F_O–Zr_Sc(+1)", "binding_eV": {"HSE06": 0.02, "PBE0": 0.02, "r2SCAN": 0.0, "r2SCAN_in_the_large_cell": -0.01}}, {"reaction": "F_O(+1) + Zr_Sc(-1) → F_O–Zr_Sc(0)", "binding_eV": {"HSE06": 0.42, "PBE0": 0.42, "r2SCAN": 0.38, "r2SCAN_in_the_large_cell": 0.36}}, {"reaction": "F_O(0) + Zr_Sc(-1) → F_O–Zr_Sc(-1)", "binding_eV": {"HSE06": 0.2, "PBE0": 0.2, "r2SCAN": 0.2, "r2SCAN_in_the_large_cell": 0.17}}, {"reaction": "F_O(-1) + Zr_Sc(-1) → F_O–Zr_Sc(-2)", "binding_eV": {"HSE06": 0.05, "PBE0": 0.05, "r2SCAN": 0.04, "r2SCAN_in_the_large_cell": 0.02}}], "by_fermi_level_in_HSE06": [{"fermi_level": "the host's own trapped hole's", "reaction": "F_O(+1) + Zr_Sc(+1) → F_O–Zr_Sc(+2)", "binding_eV": {"HSE06": -0.5}}, {"fermi_level": "mid-gap", "reaction": "F_O(+1) + Zr_Sc(+1) → F_O–Zr_Sc(+2)", "binding_eV": {"HSE06": -0.5}}, {"fermi_level": "the conduction band's bottom", "reaction": "F_O(-1) + Zr_Sc(-1) → F_O–Zr_Sc(-2)", "binding_eV": {"HSE06": 0.05}}], "between_neutral_defects_in_HSE06": {"binding_eV": {"HSE06": 0.51}, "with_their_carriers_in_the_crystal": []}, "further_apart_in_r2SCAN": {"charge": 2, "about": "Some pairings beyond nearest neighbours, on the nearest pair's kinds of site, each relaxed once at its spin, with no search. A negative energy means that it's bound more strongly.", "pairings": [{"sites_apart_Å": 3.68, "energy_above_the_nearest_pair_eV": {"r2SCAN": -0.27}}, {"sites_apart_Å": 3.9, "energy_above_the_nearest_pair_eV": {"r2SCAN": -0.29}}, {"sites_apart_Å": 4.16, "energy_above_the_nearest_pair_eV": {"r2SCAN": -0.3}}, {"sites_apart_Å": 4.17, "energy_above_the_nearest_pair_eV": {"r2SCAN": -0.3}}, {"sites_apart_Å": 4.18, "energy_above_the_nearest_pair_eV": {"r2SCAN": -0.29}}, {"sites_apart_Å": 4.2, "energy_above_the_nearest_pair_eV": {"r2SCAN": -0.28}}, {"sites_apart_Å": 4.65, "energy_above_the_nearest_pair_eV": {"r2SCAN": -0.3}}, {"sites_apart_Å": 4.8, "energy_above_the_nearest_pair_eV": {"r2SCAN": -0.25}}]}}, "stable_charges_in_HSE06": [2, 1, 0, -1, -2], "charge_transition_levels": [{"transition": "(+2/+1)", "above_valence_band_eV": {"HSE06": 4.72, "PBE0": 5.11, "r2SCAN": 3.91, "r2SCAN_in_the_large_cell": 3.91}, "below_conduction_band_in_HSE06_eV": 0.98}, {"transition": "(+1/0)", "above_valence_band_eV": {"HSE06": 4.78, "PBE0": 5.17, "r2SCAN": 4.0, "r2SCAN_in_the_large_cell": 4.0}, "below_conduction_band_in_HSE06_eV": 0.91}, {"transition": "(0/-1)", "above_valence_band_eV": {"HSE06": 5.5, "PBE0": 5.89, "r2SCAN": 4.61, "r2SCAN_in_the_large_cell": 4.62}, "below_conduction_band_in_HSE06_eV": 0.2}, {"transition": "(-1/-2)", "above_valence_band_eV": {"HSE06": 5.53, "PBE0": 5.92, "r2SCAN": 4.72, "r2SCAN_in_the_large_cell": 4.7}, "below_conduction_band_in_HSE06_eV": 0.16}], "parts_alone": {"F_O": {"stable_charges_in_HSE06": [1, 0, -1], "charge_transition_levels": [{"transition": "(+1/0)", "above_valence_band_eV": {"HSE06": 5.28, "PBE0": 5.67, "r2SCAN": 4.42, "r2SCAN_in_the_large_cell": 4.43}, "below_conduction_band_in_HSE06_eV": 0.42}, {"transition": "(0/-1)", "above_valence_band_eV": {"HSE06": 5.38, "PBE0": 5.77, "r2SCAN": 4.56, "r2SCAN_in_the_large_cell": 4.55}, "below_conduction_band_in_HSE06_eV": 0.32}]}, "Zr_Sc": {"stable_charges_in_HSE06": [1, -1], "charge_transition_levels": [{"transition": "(+1/-1)", "above_valence_band_eV": {"HSE06": 5.21, "PBE0": 5.6, "r2SCAN": 4.38, "r2SCAN_in_the_large_cell": 4.37}, "below_conduction_band_in_HSE06_eV": 0.48}], "levels_of_metastable_charges_between": [{"transition": "(+1/0)", "above_valence_band_eV": {"HSE06": 5.24, "PBE0": 5.62, "r2SCAN": 4.38, "r2SCAN_in_the_large_cell": 4.37}, "below_conduction_band_in_HSE06_eV": 0.46}, {"transition": "(0/-1)", "above_valence_band_eV": {"HSE06": 5.19, "PBE0": 5.57, "r2SCAN": 4.38, "r2SCAN_in_the_large_cell": 4.37}, "below_conduction_band_in_HSE06_eV": 0.51}]}}, "states": [{"method": "HSE06", "charge": 2, "stable_for_fermi_levels_eV": [0.0, 4.72], "net_spin_μB": 0, "structure": "One F lies on a 4-fold site of O, with 3 Sc at 2.20 to 2.28 Å, 1 Zr at 2.32 Å and 5 O at 2.65 to 2.75 Å. One Zr lies on a 6-fold site of Sc, with 5 O at 1.98 to 2.12 Å and 1 F at 2.32 Å. Those two atoms are 2.32 Å apart.", "energy_eV": {"HSE06": -2297.343}, "of_which_Kumagai_Oba_correction_eV": 0.523, "nearest_atoms": ["F -0.63 -0.75 0.62", "Zr 0.63 0.75 -0.62", "O 2.10 1.62 -1.62", "O -0.12 -0.59 -1.98", "O 2.02 -0.26 0.51", "O -0.12 1.90 0.91", "O -0.56 2.09 -1.74", "Sc -1.61 -1.86 -1.00", "Sc -1.60 0.77 2.00", "Sc 1.03 -1.47 2.01", "O -0.23 -0.25 3.23", "O -2.45 -2.81 0.58"], "next_state_found": {"method": "HSE06", "higher_by_eV": {"HSE06": 0.05}, "net_spin_μB": 0, "structure": "One F lies on a 4-fold site of O, with 1 Zr at 2.20 Å, 3 Sc at 2.25 to 2.34 Å and 5 O at 2.66 to 2.74 Å. One Zr lies on a 6-fold site of Sc, with 5 O at 2.03 to 2.13 Å and 1 F at 2.20 Å. Those two atoms are 2.20 Å apart."}}, {"method": "HSE06", "charge": 1, "stable_for_fermi_levels_eV": [4.72, 4.78], "net_spin_μB": 1, "structure": "One Zr lies 0.33 Å from a 6-fold site of Sc, with 5 O at 2.04 to 2.18 Å and 1 F at 2.49 Å. One F lies on a 4-fold site of O, with 3 Sc at 2.16 to 2.31 Å, 1 Zr at 2.49 Å and 5 O at 2.67 to 2.75 Å. Those two atoms are 2.49 Å apart. Its largest moments, in μB, are 0.41 on Zr.", "energy_eV": {"HSE06": -2292.625}, "of_which_Kumagai_Oba_correction_eV": 0.17, "nearest_atoms": ["Zr 0.90 -0.39 0.76", "F -0.90 0.39 -0.76", "O 2.34 0.56 1.86", "O 1.76 -1.83 -0.45", "O -0.46 -1.81 1.41", "O -0.41 0.85 1.88", "Sc -1.83 -0.71 -2.37", "O 1.81 0.83 -0.80", "Sc -1.80 1.91 0.60", "Sc 0.39 1.87 -1.97", "O -0.37 0.52 -3.37", "O -0.37 3.06 -0.41", "O -2.69 -1.69 -0.79"], "next_state_found": {"method": "HSE06", "higher_by_eV": {"HSE06": 0.1}, "net_spin_μB": 1, "structure": "One Zr lies on a 6-fold site of Sc, with 5 O at 2.04 to 2.17 Å and 1 F at 2.34 Å. One F lies on a 4-fold site of O, with 3 Sc at 2.20 to 2.32 Å, 1 Zr at 2.34 Å and 5 O at 2.68 to 2.77 Å. Those two atoms are 2.34 Å apart. Its largest moments, in μB, are 0.48 on Zr."}}, {"method": "HSE06", "charge": 0, "stable_for_fermi_levels_eV": [4.78, 5.5], "net_spin_μB": 0, "structure": "One Zr lies 0.41 Å from a 6-fold site of Sc, with 5 O at 2.05 to 2.25 Å and 1 F at 2.68 Å. One F lies on a 4-fold site of O, with 3 Sc at 2.13 to 2.27 Å, 3 O at 2.65 to 2.76 Å and 1 Zr at 2.68 Å. Those two atoms are 2.68 Å apart.", "energy_eV": {"HSE06": -2287.843}, "of_which_Kumagai_Oba_correction_eV": 0, "nearest_atoms": ["Zr 0.96 -0.46 0.81", "F -0.96 0.46 -0.81", "O -0.49 -1.80 1.37", "O 1.76 -1.82 -0.49", "O 2.39 0.61 1.87", "Sc -1.81 -0.70 -2.39", "O -0.38 0.84 1.88", "Sc -1.77 1.90 0.59", "O 1.84 0.83 -0.80", "Sc 0.41 1.85 -1.96", "O -0.35 0.51 -3.39", "O -0.34 3.07 -0.42", "O -2.68 -1.70 -0.81"], "next_state_found": {"method": "HSE06", "higher_by_eV": {"HSE06": 0.28}, "net_spin_μB": 0, "structure": "One Zr lies 0.36 Å from a 6-fold site of Sc, with 5 O at 2.04 to 2.23 Å and 1 F at 2.40 Å. One F lies on a 4-fold site of O, with 3 Sc at 2.20 to 2.32 Å, 1 Zr at 2.40 Å and 5 O at 2.68 to 2.77 Å. Those two atoms are 2.40 Å apart."}}, {"method": "HSE06", "charge": -1, "stable_for_fermi_levels_eV": [5.5, 5.53], "net_spin_μB": 1, "structure": "One Zr lies 0.42 Å from a 6-fold site of Sc, with 5 O at 2.05 to 2.26 Å and 1 F at 2.68 Å. One F lies on a 4-fold site of O, with 3 Sc at 2.14 to 2.26 Å, 4 O at 2.66 to 2.78 Å and 1 Zr at 2.68 Å. Those two atoms are 2.68 Å apart. Its largest moments, in μB, are 0.24 on Sc.", "energy_eV": {"HSE06": -2282.347}, "of_which_Kumagai_Oba_correction_eV": 0.0, "nearest_atoms": ["Zr 0.96 -0.47 0.81", "F -0.96 0.47 -0.81", "O -0.49 -1.82 1.36", "O 1.75 -1.83 -0.51", "O 2.37 0.61 1.85", "O -0.39 0.78 1.89", "Sc -1.82 -0.70 -2.38", "Sc -1.68 1.99 0.67", "O 1.84 0.83 -0.81", "Sc 0.41 1.85 -1.98", "O -0.36 0.51 -3.41", "O -0.33 3.08 -0.49", "O -2.69 -1.69 -0.81"], "next_state_found": {"method": "HSE06", "higher_by_eV": {"HSE06": 0.09}, "net_spin_μB": 1, "structure": "One Zr lies 0.47 Å from a 6-fold site of Sc, with 5 O at 2.03 to 2.30 Å and 1 F at 2.76 Å. One F lies on a 4-fold site of O, with 3 Sc at 2.13 to 2.25 Å, 2 O at 2.64 to 2.71 Å and 1 Zr at 2.76 Å. Those two atoms are 2.76 Å apart. Its largest moments, in μB, are 0.34 on Zr."}}, {"method": "HSE06", "charge": -2, "stable_for_fermi_levels_eV": [5.53, 5.7], "net_spin_μB": 0, "structure": "One F lies on a 4-fold site of O, with 3 Sc at 2.14 to 2.28 Å, 3 O at 2.66 to 2.77 Å and 1 Zr at 2.67 Å. One Zr lies 0.42 Å from a 6-fold site of Sc, with 5 O at 2.05 to 2.26 Å and 1 F at 2.67 Å. Those two atoms are 2.67 Å apart.", "energy_eV": {"HSE06": -2276.814}, "of_which_Kumagai_Oba_correction_eV": 0.203, "nearest_atoms": ["F -0.95 0.47 -0.81", "Zr 0.95 -0.47 0.81", "O -0.49 -1.82 1.36", "O 2.34 0.63 1.85", "O 1.74 -1.83 -0.51", "O -0.40 0.75 1.89", "Sc -1.82 -0.70 -2.38", "Sc 0.40 1.84 -1.98", "O 1.84 0.82 -0.82", "Sc -1.64 2.02 0.71", "O -0.37 0.51 -3.41", "O -0.34 3.07 -0.53", "O -2.69 -1.70 -0.81"], "next_state_found": {"method": "HSE06", "higher_by_eV": {"HSE06": 0.22}, "net_spin_μB": 0, "structure": "One Zr lies 0.30 Å from a 6-fold site of Sc, with 5 O at 2.06 to 2.42 Å. One F lies between the sites, with 4 Sc at 2.08 to 2.47 Å and 5 O at 2.39 to 2.61 Å. A 4-fold site of O is empty, 2.27 Å from the Zr and 1.98 Å from the F. Those two atoms are 3.70 Å apart."}}, {"method": "HSE06", "charge": -3, "stable_for_fermi_levels_eV": null, "net_spin_μB": 1, "structure": "One Zr lies 0.31 Å from a 6-fold site of Sc, with 5 O at 2.06 to 2.43 Å. One F lies between the sites, with 4 Sc at 2.09 to 2.56 Å and 5 O at 2.40 to 2.66 Å. A 4-fold site of O is empty, 2.26 Å from the Zr and 1.94 Å from the F. Those two atoms are 3.64 Å apart. Its largest moments, in μB, are 0.23 on Sc, 0.14 on Sc and 0.12 on Sc.", "energy_eV": {"HSE06": -2270.702}, "of_which_Kumagai_Oba_correction_eV": 0.583}, {"method": "HSE06", "charge": -4, "stable_for_fermi_levels_eV": null, "net_spin_μB": 0, "structure": "One Zr lies 0.32 Å from a 6-fold site of Sc, with 5 O at 2.03 to 2.40 Å and 1 F at 2.31 Å. One F lies on a 4-fold site of O, with 3 Sc at 2.17 to 2.42 Å, 1 Zr at 2.31 Å and 4 O at 2.60 to 2.70 Å. Those two atoms are 2.31 Å apart.", "energy_eV": {"HSE06": -2264.942}, "of_which_Kumagai_Oba_correction_eV": 0.991}], "search": {"charges_tried": [-6, -5, -4, -3, -2, -1, 0, 1, 2], "r2SCAN_relaxations_in_the_small_cell": 603, "r2SCAN_relaxations_in_the_main_cell": 49, "HSE06_relaxations": 26}, "host_crystal": {"lattice": "relaxed in r²SCAN", "primitive_cell_Å": ["4.9176 4.9176 4.9176", "4.9176 -4.9176 -4.9176", "-4.9176 4.9176 -4.9176"], "atoms_Å": ["Sc 0.0000 0.0000 0.0000", "Sc 0.0000 4.9176 0.0000", "Sc 0.0000 0.0000 -4.9176", "Sc 4.9176 0.0000 0.0000", "Sc -2.1054 4.9176 -2.4588", "Sc 7.0231 0.0000 -2.4588", "Sc 2.1054 0.0000 -2.4588", "Sc 2.8122 4.9176 -2.4588", "Sc 2.4588 2.8122 0.0000", "Sc 2.4588 2.1054 -4.9176", "Sc 7.3764 2.1054 0.0000", "Sc -2.4588 2.8122 -4.9176", "Sc 0.0000 2.4588 -7.0231", "Sc 4.9176 2.4588 2.1054", "Sc 4.9176 2.4588 -2.8122", "Sc 0.0000 2.4588 -2.1054", "O 0.9392 1.3915 -3.6275", "O 3.9784 3.5261 -1.2901", "O -0.9392 3.5261 -3.6275", "O 5.8568 1.3915 -1.2901", "O 0.9392 8.4438 -1.2901", "O 3.9784 -3.5261 -3.6275", "O -0.9392 6.3091 -1.2901", "O 5.8568 -1.3915 -3.6275", "O 1.2901 5.8568 -3.5261", "O 3.6275 -0.9392 -1.3915", "O 1.2901 3.9784 -1.3915", "O 3.6275 0.9392 -3.5261", "O 3.6275 5.8568 3.5261", "O 1.2901 -0.9392 -8.4438", "O 3.6275 3.9784 1.3915", "O 1.2901 0.9392 -6.3091", "O 1.3915 6.2077 0.9392", "O 3.5261 -1.2901 -5.8568", "O 3.5261 6.2077 -0.9392", "O 1.3915 -1.2901 -3.9784", "O 3.5261 3.6275 -3.9784", "O 1.3915 1.2901 -0.9392", "O 1.3915 3.6275 -5.8568", "O 3.5261 1.2901 0.9392"], "static_permittivity_in_r2SCAN_xx_yy_zz": [15.6, 15.6, 15.6], "supercells": {"small": {"atoms": 80, "nearest_image_Å": 9.8}, "main": {"atoms": 160, "nearest_image_Å": 13.9, "matrix": [[1, 2, 1], [-2, -1, -1], [-1, 0, 1]], "k_point": [-0.02, -0.23, 0.5]}, "large": {"atoms": 320, "nearest_image_Å": 17}}}, "notes_on_the_results": {"notes_with_values_in_HSE06_unless_they_name_another_method": ["In HSE06 the host traps a hole by itself, 0.19 eV from the band's edge, so a further one that a defect holds no more than 0.05 eV deeper isn't counted."]}, "run_times": ["search of many r²SCAN relaxations, four at a time, in the small cell, 13 runs (80 atoms): 550 to 2,419 s each on 16 vCPUs (AMD EPYC).", "r²SCAN relaxation, in the main cell, 58 runs: 52 to 519 s each on 8 vCPUs (AMD EPYC, Intel Xeon).", "HSE06 band edges, in the primitive cell (40 atoms): 11 s on 32 vCPUs (AMD EPYC).", "r²SCAN band edges, in the primitive cell, 2 runs (40 atoms): 11 to 17 s each on 32 vCPUs (AMD EPYC).", "HSE06 relaxation, in the main cell, 27 runs: 6 to 26 s each on one H100.", "r²SCAN relaxation, in the large cell, 6 runs: 5 to 14 s each on one H100.", "PBE0 relaxation, in the main cell, 6 runs: 6 to 13 s each on one H100.", "PBE0 band edges, in the primitive cell (40 atoms): 13 s on 32 vCPUs (AMD EPYC)."]}